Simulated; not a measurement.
{"formula": "(NH4)2CrO4", "space_group": "C2/m", "property": "refractive index and optical absorption", "method": {"name": "r²SCAN+rVV10 by independent particles, moved to HSE06's gap, without excitons, local fields, phonons or spin–orbit coupling", "program": "dft", "known_error": "In our tests on three crystals of molecules or rare-gas atoms the refractive index was 6 to 9% too high, partly because their relaxed cells are denser than the measured ones."}, "notes": ["The onsets rest on HSE06's gap, which is too narrow in such crystals, and leave out excitons, which lower a real edge and so take back much of that error, or reverse it. In our two tests, that gap lay 0.3 and 0.4 eV above the measured edge of absorption.", "Coordinates of k are in the reciprocal axes of the conventional cell.", "The remaining notes are on the crystal's structure and ground state.", "In a chromate or an alkali metal's vanadate, the gap in r²SCAN+rVV10 can be too wide, as four were by 15 to 23% in our tests."], "structure": {"cell": {"a": 12.106, "b": 6.208, "c": 7.483, "beta": 115.29}, "sites": [["N", "4i", 0.0031, 0, 0.2484], ["N", "4i", 0.3322, 0, 0.2646], ["H", "4i", 0.0718, 0, 0.7184], ["H", "4i", 0.0823, 0, 0.3793], ["H", "4i", 0.3555, 0, 0.4152], ["H", "4i", 0.4119, 0, 0.2461], ["H", "8j", -0.0009, 0.1342, 0.1657], ["H", "8j", 0.221, 0.368, 0.8027], ["Cr", "4i", 0.3342, 0, 0.7886], ["O", "4i", 0.1888, 0, 0.6296], ["O", "4i", 0.4222, 0, 0.6714], ["O", "8j", 0.1383, 0.2845, 0.0733]], "relaxed_in": "r²SCAN+rVV10", "starting_structure": "a measured one from the Crystallography Open Database"}, "values": {"refractive_index_at_long_wavelengths": 1.83, "electronic_permittivity": 3.34, "refractive_index_at_589_nm": 1.88, "refractive_index_at_589_nm_by_polarisation": {"at 15° from c": 1.87, "along b": 1.88, "at 10° from a": 1.89}, "birefringence_at_long_wavelengths": 0.02, "birefringence_at_589_nm": 0.021, "abbe_number": 21, "onset_of_direct_absorption_at_1_per_μm_eV": 4.54, "onset_above_band_gap_eV": 0.18, "onset_of_direct_absorption_at_10_per_μm_eV": 4.59, "direct_absorption_at_589_nm_per_μm": 0, "efficiency_of_an_ideal_solar_cell_0.5_μm_thick_by_direct_absorption_percent": 0.0}, "measured": ["Measured: refractive index 1.787 (at 589 nm, greatest principal value).", "Measured: refractive index 1.756 (at 589 nm, middle principal value)."], "ground_state": {"method": "r²SCAN+rVV10", "program": "dft", "energy_above_hull_meV_per_atom": 95, "magnetic_order": "none"}, "notes_on_the_results": {"notes": ["Every transition is moved up by 1.19 eV, which makes the least direct gap 4.53 eV, as in HSE06. The band gap in HSE06 is 4.36 eV, and without phonons nothing is absorbed between the two.", "The transition across r²SCAN+rVV10's least direct gap, at a point near k = (0.16, 0, −0.04), is weak: its Kane energy 2|p|²/m is 0.04 eV, as a mean over polarisations. No transition at that point up to 3.0 eV higher has a mean Kane energy of 1 eV. But absorption is strong just above that gap, so the transition across the least direct gap doesn't describe the edge.", "Some polarisation reaches 1 per μm at 4.53 eV, and at 4.62 eV all of them do, a spread of 0.08 eV. The first polarisation lies along b and the last at 13° from a, 90° apart.", "Up to 12 eV, the mean ε₂, smoothed by 0.1 eV, has 6 peaks, of which the lowest in energy and the most prominent are 5.5 at 4.9 eV, 3.4 at 6.7 eV, 6.1 at 8.3 eV and 3.1 at 9.5 eV."]}, "run_times": {"this_property": ["HSE06 single point with band energies (30 atoms, 3×3×3 k-mesh, bands at 7 k-points): 20 s on 16 vCPUs (Intel Xeon).", "r²SCAN+rVV10 single point with independent-particle optics (30 atoms, 72 k-points, 36-point k-mesh for the optics, 133 bands, k·p interpolation between the k-points): 28 s on 16 vCPUs (Intel Xeon).", "r²SCAN+rVV10 single point with independent-particle optics (30 atoms, 72 k-points, 1 k-point for the optics, 51 empty bands): 20 s on 16 vCPUs (Intel Xeon).", "Together these used 18 vCPU-minutes."]}}